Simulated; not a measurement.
{"formula": "Zr3Ir4", "space_group": "R-3", "property": "Mössbauer parameters", "of": {"nucleus": "193Ir"}, "method": {"name": "r²SCAN", "program": "dft", "known_error": "These runs use's own PAW data, which differ from the ground state's."}, "notes": ["Spin–orbit coupling is left out, which can move the gradients at and beside Ir. In our tests it moved some heavy elements' by next to nothing, and Bi's in Bi₂Se₃ by over half."], "structure": {"cell": {"a": 12.287, "c": 5.573}, "sites": [["Zr", "18f", 0.0386, 0.2176, 0.2296], ["Ir", "3a", 0, 0, 0], ["Ir", "3b", 0, 0, 0.5], ["Ir", "18f", 0.0416, 0.2513, 0.7219]], "relaxed_in": "r²SCAN", "starting_structure": "a calculated one from the Alexandria database"}, "values": {"sites": {"Ir1": {"isomer_shift_mm_per_s": 1.06, "quadrupole_splitting_mm_per_s": -3.91, "Vzz_1e21_V_per_m2": -25.3, "asymmetry": 0, "Vzz_axis": "along c (towards a neighbouring Ir)"}, "Ir2": {"isomer_shift_mm_per_s": 0.25, "quadrupole_splitting_mm_per_s": -3.74, "Vzz_1e21_V_per_m2": -24.3, "asymmetry": 0, "Vzz_axis": "along c (towards a neighbouring Ir)"}, "Ir3": {"isomer_shift_mm_per_s": 1.14, "quadrupole_splitting_mm_per_s": -1.61, "Vzz_1e21_V_per_m2": -9.54, "asymmetry": 0.78, "Vzz_axis": "towards a neighbouring Ir"}}, "mean_isomer_shift_mm_per_s": 1.02}, "ground_state": {"method": "r²SCAN", "program": "dft", "energy_above_hull_meV_per_atom": 75, "magnetic_order": "none"}, "notes_on_the_results": {"notes": ["The parameters are for atoms at rest. Velocities are for the γ ray of 73 keV. The splitting has the sign of eQVzz, for the ground level's tabulated quadrupole moment Q of +751 mb (Stone, IAEA, INDC(NDS)-0833, 2021). A site's number counts its element's sites in the structure's order.", "By Löwdin's projections in the DFT code, Ir1's d orbitals hold 8.04 electrons, and dxy + dx²−y² − (dxz + dyz)/2 − dz² is 0.00, with z along the axis of Vzz; Ir2's d orbitals hold 8.09 electrons, and dxy + dx²−y² − (dxz + dyz)/2 − dz² is −0.02, with z along the axis of Vzz; Ir3's d orbitals hold 8.06 electrons, and dxy + dx²−y² − (dxz + dyz)/2 − dz² is −0.04, with z along the axis of Vzz. These counts move charge from anions to cations, so they compare only between sites with like neighbours, and to about 0.03 electron. A positive imbalance makes Vzz more positive, but uneven p orbitals, which aren't counted, often outweigh it.", "The isomer shift is against Ir metal, from the density at the nucleus by a straight line that is fitted to the measured shifts of 7 sites. So few sites make the known error itself unsure, and five of them are complex ions, which we calculated in salts of our own choice."]}, "run_times": {"this_property": ["r²SCAN single point with electric field gradients (14 atoms, 896 k-points): 2.9 min on 4 vCPUs (Intel Xeon).", "r²SCAN single point with electric field gradients on a coarser k-mesh as a check (14 atoms, 432 k-points): 73 s on 4 vCPUs (Intel Xeon).", "r²SCAN single point (14 atoms, 432 k-points): 19 s on 16 vCPUs (Intel Xeon).", "Together these used 22 vCPU-minutes."]}}